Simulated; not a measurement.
{"formula": "YGa6", "space_group": "P4/nbm", "property": "phonon-limited electrical resistivity", "method": {"name": "An attempt at harmonic phonons and their coupling to the electrons by linear response in r²SCAN, without spin–orbit coupling", "program": "dft", "known_error": "In our tests, several metals that have been made had an imaginary phonon in PBEsol, and of the 48 that didn't, three had one in r²SCAN."}, "values": {"resistivity_300K_microohm_cm": null}, "structure": {"origin_choice": 2, "cell": {"a": 5.933, "c": 7.505}, "sites": [["Y", "2c", 0.75, 0.25, 0], ["Ga", "4g", 0.25, 0.25, 0.1616], ["Ga", "8m", 0.064, 0.936, 0.3499]], "relaxed_in": "r²SCAN", "starting_structure": "a measured one from the Crystallography Open Database"}, "ground_state": {"method": "r²SCAN", "program": "dft", "energy_above_hull_meV_per_atom": 0, "magnetic_order": "none"}, "notes_on_the_results": {"notes": ["No value is given. In r²SCAN it has an imaginary harmonic phonon, of 2.5i meV at Γ. The crystal may distort, or be held by its atoms' own motion, or the functional may be wrong. A mode this small can also come from too few k-points. In that phonon, Ga has 99% of the atoms' mean square displacement. That displacement is 97% in the plane of a and b. Of the mean square motion between Ga and its nearest neighbours (Ga), nearly all is across the bonds."]}, "run_times": {"this_property": ["r²SCAN single point, 2 runs (14 atoms): 7 s (36 k-points) and 15 s (360 k-points) on 4 vCPUs (AMD EPYC).", "r²SCAN relaxation (14 atoms, 150 k-points, 2 steps): 7 s on 16 vCPUs (AMD EPYC).", "r²SCAN DFPT electron–phonon coupling with its ground state, Boltzmann resistivity and Eliashberg equations, completed despite an imaginary phonon (14 atoms, 108 k-points, 4-point q-mesh, 2,048-point fine k- and q-mesh): 33 min on 60 vCPUs (Intel Xeon).", "Together these used 33 vCPU-hours."]}}